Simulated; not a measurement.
{"formula": "Ba3RhN3", "space_group": "P6_3/m", "property": "a calculation that gave no result", "of": {"calculation": "magnetocrystalline anisotropy", "settings": {"functional": "r2SCAN", "self-consistent": false}}, "method": {"name": "magnetocrystalline anisotropy, for the crystal as relaxed in r²SCAN", "program": "dft"}, "notes": ["The remaining notes are on the crystal's structure and ground state.", "r²SCAN can give a metal moments that are too large, or that the real one lacks, and can choose the wrong order."], "caution": "The crystal's structure or ground state is in some doubt; see the notes after the results.", "structure": {"cell": {"a": 8.077, "c": 5.601}, "sites": [["Ba", "6h", 0.3648, 0.0977, 0.25], ["Rh", "2c", "1/3", "2/3", 0.25], ["N", "6h", 0.1141, 0.6897, 0.25]], "relaxed_in": "r²SCAN", "starting_structure": "a calculated one from the Open Quantum Materials Database"}, "ground_state": {"method": "r²SCAN", "program": "dft", "energy_above_hull_meV_per_atom": 82, "magnetic_order": "ferrimagnetic", "kind_of_order_is_decided_in_this_method": false}, "notes_on_the_results": {"notes": ["The anisotropy is not settled, since the spins' response to spin–orbit coupling could not be solved.", "The remaining notes are on the crystal's structure and ground state.", "The magnetic order is undecided, since the lowest states are too close to rank with confidence."]}, "run_times": {"this_calculation": ["r²SCAN single point with force-theorem magnetic anisotropy, stopped by an error (14 atoms, 175 k-points, spin-polarised): 73 s on 16 vCPUs (AMD EPYC)."]}}